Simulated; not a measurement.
{"formula": "InNbO4", "space_group": "P2/c", "property": "relaxed structure and ground state", "method": {"name": "rev-vdW-DF2", "program": "VASP 6.6.1", "in_general": "The crystal is relaxed with density functional theory in VASP, a plane-wave PAW code, using rev-vdW-DF2, a nonlocal van der Waals functional, with spin. DFT starts from a learned potential's guess (PET-MAD or PET-OMat) where that lies near the starting structure, and from the starting structure too where the guess goes far. A few collinear magnetic orders are tried wherever a moment survives, and the relaxation keeps the starting symmetry unless such an order lowers it. All this is at 0 K, for perfectly ordered crystals, without zero-point energy, spin–orbit coupling or a Hubbard U. VASP gives the energies, forces and stresses, and our own optimiser moves the atoms and the cell, with the stress corrected for the finite cutoff."}, "structure": {"cell": {"a": 4.869, "b": 5.831, "c": 5.175, "beta": 91.01}, "sites": [["In", "2e", 0, 0.1812, 0.25], ["Nb", "2f", 0.5, 0.6771, 0.25], ["O", "4g", 0.2413, 0.1186, 0.5989], ["O", "4g", 0.2849, 0.3983, 0.0616]], "relaxed_in": "rev-vdW-DF2", "starting_structure": "a measured one from the Crystallography Open Database", "before_relaxation": {"space_group": "P2/c", "cell": {"a": 4.835, "b": 5.771, "c": 5.144, "beta": 91.13}, "sites": [["In", "2e", 0, 0.1825, 0.25], ["Nb", "2f", 0.5, 0.6779, 0.25], ["O", "4g", 0.24, 0.118, 0.599], ["O", "4g", 0.283, 0.398, 0.062]]}}, "values": {"volume_Å3_per_atom": 12.24, "density_g_per_cm3": 6.14, "formation_energy_eV_per_atom": -2.392, "band_gap_eV": 3.19, "least_direct_gap_eV": 3.34, "magnetic_order": "none"}, "measured": ["Measured at an unlisted temperature: a = 4.835 Å, b = 5.771 Å, c = 5.144 Å and β = 91.13° (Brixner and Chen, Materials Research Bulletin 15, 607, 1980; COD 1524100). The relaxed volume is 2.4% larger. In the measured cell, the relaxed fractional coordinates put every atom within 0.01 Å of its measured place."], "notes_on_the_results": {"notes": ["Relaxed InNbO₄: space group P2/c, 12 atoms in the primitive cell, 12.24 Å³ per atom, 6.14 g/cm³", "Neighbours: In has 6 O (2 at 2.13, 2 at 2.17 and 2 at 2.25 Å) [InO₆ octahedron, angles 78 to 107°]. Nb has 6 O (2 at 1.89, 2 at 1.99 and 2 at 2.16 Å) [NbO₆ octahedron, uneven bonds, angles 74 to 102°]. O1 has 1 Nb at 1.89 Å and 2 In at 2.17 and 2.25 Å. O2 has 2 Nb at 1.99 and 2.16 Å and 1 In at 2.13 Å. The shortest Nb–Nb distance is 3.31 Å, In–In 3.34 Å and In–Nb 3.62 Å.", "Formation energy: −2.392 eV per atom, from tetragonal In (space group I4/mmm), bcc Nb (space group Im-3m) and O₂ molecules.", "Magnetism: no moments survive from a start with parallel spins.", "Band gap (rev-vdW-DF2): 3.19 eV, indirect, from a point near k = (0.32, 0, −0.25) to a point near k = (0.16, 0, 0.49). The least direct gap is 3.34 eV, at the zone-boundary point k = (0, 0.5, 0). Here k is in the reciprocal axes of the conventional cell."]}, "run_times": {"this_calculation": ["VASP, rev-vdW-DF2 single point, 2 runs (12 atoms): 97 s (36 k-points, spin-polarised, light settings) and 2.6 min (150 k-points) on 16 vCPUs (AMD EPYC).", "The learned potential PET-OMat, finite-difference Hessian to precondition DFT's relaxation (12 atoms): 14 s on 4 vCPUs (AMD EPYC).", "VASP, rev-vdW-DF2 relaxation (12 atoms, 36 k-points, 3 steps): 2.4 min on 16 vCPUs (AMD EPYC).", "VASP, rev-vdW-DF2 single point with band energies (12 atoms, 72 k-points, bands at 253 k-points): 4.2 min on 16 vCPUs (AMD EPYC).", "Together these used 2.9 vCPU-hours."]}}